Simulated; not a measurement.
{"series": "Ge on Ga in GaSb", "what_changes": "the dopant's concentration, and with it the shape of its ordered array", "about": "These values are gathered from the members' own records, and the series may have further members that aren't given here. A pair of members is compared in the methods that have both. The methods disagree on it if two put it in opposite orders, each by more than any stated margin, and it's otherwise too close to tell if one is within that margin. Signs are counted likewise. A percentage is null where the mean size is within the margin. Agreement between methods doesn't show that they're right.", "quantities": [{"quantity": "free electrons for each dopant, with holes negative", "methods_and_checks": ["Plane-wave PAW calculations in VASP 6.6.1 (our patched build) of ordered supercells with the undoped lattice, on r²SCAN's structures (with rVV10 in a layered host), with no spin–orbit coupling. Our own script unfolds their bands onto the host's."], "members": [{"member": "1.56% of the Ga sites (2.7×10²⁰ cm⁻³)", "note": "In r²SCAN, TASK and LAK a band edge isn't well defined.", "r²SCAN": 1.0, "TASK": 1.0, "LAK": 1.0}, {"member": "3.12% of the Ga sites (5.5×10²⁰ cm⁻³)", "r²SCAN": 1.0, "TASK": 1.0, "LAK": 1.0}, {"member": "6.25% of the Ga sites (1.1×10²¹ cm⁻³)", "note": "In r²SCAN and LAK its effect on the Fermi level is uncertain. In r²SCAN and LAK it mixes so much with the band that its mass is rough.", "HSE06": 1.0, "r²SCAN": 1.0, "TASK": 1.0, "LAK": 1.0}], "agreement": {"margin": 0.15, "all methods": {"on_each_member's_sign": {"agree": 3, "disagree": 0}, "on_each_pair's_order": {"agree": 0, "disagree": 0, "too_close_to_tell": 3}}, "TASK against r²SCAN": {"on_each_member's_sign": {"agree": 3, "disagree": 0}, "on_each_pair's_order": {"agree": 0, "disagree": 0, "too_close_to_tell": 3}, "mean_difference": 0.0, "mean_absolute_difference_as_percent_of_the_mean_size": 0.0, "mean_absolute_difference_in_changes_between_members_as_percent_of_their_mean_size": null}, "LAK against r²SCAN": {"on_each_member's_sign": {"agree": 3, "disagree": 0}, "on_each_pair's_order": {"agree": 0, "disagree": 0, "too_close_to_tell": 3}, "mean_difference": 0.0, "mean_absolute_difference_as_percent_of_the_mean_size": 0.0, "mean_absolute_difference_in_changes_between_members_as_percent_of_their_mean_size": null}}}, {"quantity": "the change in the gap between the host's band edges, at the undoped lattice, in eV", "methods_and_checks": ["Plane-wave PAW calculations in VASP 6.6.1 (our patched build) of ordered supercells with the undoped lattice, on r²SCAN's structures (with rVV10 in a layered host), with no spin–orbit coupling. Our own script unfolds their bands onto the host's. None of these functionals has the carriers' dynamical screening, which narrows a real doped crystal's gap, and only the hybrid has part of their exchange. The gap's narrowing by carriers missed our check: for Si in β-Ga₂O₃ and Zn in GaAs, HSE06 gave only about 12% of that inferred from measurements, and the meta-GGAs about 5%. For 11 isovalent dopants in tetrahedral hosts and In₂O₃, HSE06's change of gap, with the lattice free, always had the measured sign, and a median error of 0.02 eV, or 18% (15 to 34% in the meta-GGAs). It missed our check on the differences between one host's dopants. The array's shape matters. For 147 dopants in two shapes of cell, scaled to one concentration, r²SCAN's change of gap differed by a median of 0.012 eV (28% of it), and for one in ten by over 0.04 eV, or more than its own size. The edges are the host's own, at Γ and at Γ, and each is the mean of any states that the dopant splits, at one k-point of the cell. Its own states, a split-off one or another valley may lie further into the gap."], "members": [{"member": "1.56% of the Ga sites (2.7×10²⁰ cm⁻³)", "note": "In r²SCAN, TASK and LAK a band edge isn't well defined."}, {"member": "3.12% of the Ga sites (5.5×10²⁰ cm⁻³)", "r²SCAN": -0.062, "TASK": -0.072, "LAK": -0.069}, {"member": "6.25% of the Ga sites (1.1×10²¹ cm⁻³)", "note": "In r²SCAN and LAK its effect on the Fermi level is uncertain. In r²SCAN and LAK it mixes so much with the band that its mass is rough.", "HSE06": -0.268, "r²SCAN": -0.207, "TASK": -0.25, "LAK": -0.234}], "agreement": {"margin": 0.01, "all methods": {"on_each_member's_sign": {"agree": 2, "disagree": 0}, "on_each_pair's_order": {"agree": 1, "disagree": 0}}, "TASK against r²SCAN": {"on_each_member's_sign": {"agree": 2, "disagree": 0}, "on_each_pair's_order": {"agree": 1, "disagree": 0}, "mean_difference": -0.0265, "mean_absolute_difference_as_percent_of_the_mean_size": 19.7, "mean_absolute_difference_in_changes_between_members_as_percent_of_their_mean_size": 22.8}, "LAK against r²SCAN": {"on_each_member's_sign": {"agree": 2, "disagree": 0}, "on_each_pair's_order": {"agree": 1, "disagree": 0}, "mean_difference": -0.017, "mean_absolute_difference_as_percent_of_the_mean_size": 12.6, "mean_absolute_difference_in_changes_between_members_as_percent_of_their_mean_size": 13.8}}}, {"quantity": "the change in the gap once the lattice is free, in eV", "methods_and_checks": ["Plane-wave PAW calculations in VASP 6.6.1 (our patched build) of ordered supercells with the undoped lattice, on r²SCAN's structures (with rVV10 in a layered host), with no spin–orbit coupling. Our own script unfolds their bands onto the host's. None of these functionals has the carriers' dynamical screening, which narrows a real doped crystal's gap, and only the hybrid has part of their exchange. The gap's narrowing by carriers missed our check: for Si in β-Ga₂O₃ and Zn in GaAs, HSE06 gave only about 12% of that inferred from measurements, and the meta-GGAs about 5%. For 11 isovalent dopants in tetrahedral hosts and In₂O₃, HSE06's change of gap, with the lattice free, always had the measured sign, and a median error of 0.02 eV, or 18% (15 to 34% in the meta-GGAs). It missed our check on the differences between one host's dopants. The array's shape matters. For 147 dopants in two shapes of cell, scaled to one concentration, r²SCAN's change of gap differed by a median of 0.012 eV (28% of it), and for one in ten by over 0.04 eV, or more than its own size. The edges are the host's own, at Γ and at Γ, and each is the mean of any states that the dopant splits, at one k-point of the cell. Its own states, a split-off one or another valley may lie further into the gap. To that is added the undoped host's change of gap, in r²SCAN, under the strain that would free the doped cell."], "members": [{"member": "3.12% of the Ga sites (5.5×10²⁰ cm⁻³)", "r²SCAN": -0.096, "TASK": -0.107, "LAK": -0.103}, {"member": "6.25% of the Ga sites (1.1×10²¹ cm⁻³)", "note": "In r²SCAN and LAK its effect on the Fermi level is uncertain. In r²SCAN and LAK it mixes so much with the band that its mass is rough.", "HSE06": -0.335, "r²SCAN": -0.274, "TASK": -0.317, "LAK": -0.301}], "agreement": {"margin": 0.01, "all methods": {"on_each_member's_sign": {"agree": 2, "disagree": 0}, "on_each_pair's_order": {"agree": 1, "disagree": 0}}, "TASK against r²SCAN": {"on_each_member's_sign": {"agree": 2, "disagree": 0}, "on_each_pair's_order": {"agree": 1, "disagree": 0}, "mean_difference": -0.027, "mean_absolute_difference_as_percent_of_the_mean_size": 14.6, "mean_absolute_difference_in_changes_between_members_as_percent_of_their_mean_size": 18.0}, "LAK against r²SCAN": {"on_each_member's_sign": {"agree": 2, "disagree": 0}, "on_each_pair's_order": {"agree": 1, "disagree": 0}, "mean_difference": -0.017, "mean_absolute_difference_as_percent_of_the_mean_size": 9.2, "mean_absolute_difference_in_changes_between_members_as_percent_of_their_mean_size": 11.2}}}, {"quantity": "the lattice's mean linear strain over the dopants' density, in Å³", "methods_and_checks": ["r²SCAN in VASP 6.6.1 (our patched build): the stress of an ordered supercell, relaxed at the undoped lattice, over the host's stiffness. Against measured lattices, for 17 dopants in Si, Ge, diamond, GaAs, GaSb and two oxides, the median error in the strain over the dopants' density was 0.25 Å³, or 9%, with every sign right, which passed our check. In those oxides, Nb's in SrTiO₃ was 1% too large, and Sn's in In₂O₃ 37% too small. It has no layered host. "], "members": [{"member": "3.12% of the Ga sites (5.5×10²⁰ cm⁻³)", "r²SCAN": 2.73}, {"member": "6.25% of the Ga sites (1.1×10²¹ cm⁻³)", "note": "In r²SCAN and LAK its effect on the Fermi level is uncertain. In r²SCAN and LAK it mixes so much with the band that its mass is rough.", "r²SCAN": 2.68}]}]}